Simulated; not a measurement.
{"fragment": "Al(dmap)Cl2", "formula": "AlC5H12NOCl2", "abbreviations": {"dmap": "1-dimethylamino-2-propoxide, C5H12NO"}, "face": "θ-CuAl₂(101)", "about": "Part of a network of reactions for the thermal atomic layer deposition of CuAl2 on itself. The slab was cut from the crystal at rev-vdW-DF2's lattice (a = 6.044, c = 4.870 Å), and is 6.3 Å thick, with its lowest 42% of atoms held and Al and Cu outermost. In rev-vdW-DF2 its surface energy is 20% above that of the lowest face that was tried, (001), at chemical potentials midway between those of the film's equilibria with its two neighbouring solids. In rev-vdW-DF2's tests of this slab with Cl, CO and an adatom, a finer k-mesh than the energies' moved an energy of adsorption by up to 0.03 eV (2.5%), a wider cell (where the site was the same) by 0.01 eV (1.1%), and more held layers by 0.11 eV (10.4%), where the percentages are of those energies' mean size. By rev-vdW-DF2's static energies this ending would take up more Al even at the film's Al-poor limit, so a lone fragment here binds to a face that would probably be partly covered. The film is taken to be this form of the crystal, though it may grow in another, or be amorphous.", "method": "Plane-wave PAW DFT. rev-vdW-DF2 made the structures and vibrations, from starts that learned potentials proposed, and r²SCAN+rVV10, optB88-vdW and RPBE are single points on those structures. optB88-vdW is close kin to rev-vdW-DF2, so their agreement shows little, and RPBE has no dispersion, so it binds large fragments too weakly. A star marks what is adsorbed. Each fragment is alone in its cell on a clean face, where a film that grows is crowded and rough. Energies are electronic, with no zero-point energy unless they say so. The slab is Al64Cu32, with its lowest 40 atoms held, in a cell of 1.88 nm² by 25 Å, with a dipole correction. Its k-mesh is 2×2 shifted for structures and 2×2 shifted for energies, which are extrapolated from a Gaussian smearing of 0.2 eV. Each energy had a search for lower electronic states. rev-vdW-DF2's also tested for a magnet, and the other methods have spin only where it found one. Free molecules and solids were relaxed in rev-vdW-DF2 too, in cells and meshes of their own, and each method has one cutoff for them and the slab. Atoms count as bonded within 1.22 times the sum of their covalent radii plus 0.1 Å, and hollows of different stacking aren't told apart. Wavenumbers are with the slab held still, so by the reduced mass the stretch of a bond to one of its atoms is too low, by up to about half where that atom is much the lighter.", "search": "The learned potential PET-MAD relaxed 112 starts, which were made by docking it at random sites. It then tried 96 changes to the lowest. Another learned potential relaxed 144 more starts. DFT relaxed 4 of the proposed structures.", "known_errors": ["Against 9 binding energies of H, O and small molecules on Ru, Rh and Ir, derived from measurements, the mean absolute error was 0.33 eV (29% of the mean size) in rev-vdW-DF2, 0.49 (43%) in r²SCAN+rVV10, 0.33 (29%) in optB88-vdW and 0.29 (25%) in RPBE. In rev-vdW-DF2, all of them were too strong. RPBE's error is mostly that of NH₃ and two alkanes, which it binds too weakly or not at all. In rev-vdW-DF2, 7 differences between them of over 0.2 eV (0.61 on average) were 25% off, and 100% had the right sign. So rev-vdW-DF2 missed our pass mark (0.2 eV and 25%, with differences under 50% off and 85% right in sign). Trends between faces are barely tested. No measured case had a halogen, a precursor or a large ligand, or was on Mo or a compound.", "In all 26 whole reactions that were checked against tabulated enthalpies (of metal halides, carbonyls and RuO₄), all four methods put the way from the gaseous precursor to the film too far uphill, by a mean 1.6 to 1.9 eV a molecule (47% to 57% of the mean size). Their spread doesn't show this error, and how it's shared among the steps is unknown.", "A random 75 early fragments were searched again, about three times as hard and from another seed. In rev-vdW-DF2 that found a state over 0.1 eV lower (3% of a mean formation energy) in 6 of them, by at most 0.8 eV. The larger ones among them had had about 50 to 65 starts on PET-MAD, where later ones have 112."], "first_starts_that_became_something_else_on_PET-MAD": {"Al(dmap)Cl* + Cl*": 49, "Al(dmap)* + 2 Cl*": 2}, "adsorption_energy_eV": {"reaction": "Al(dmap)Cl2(g) → Al(dmap)Cl2*", "rev-vdW-DF2": -1.68, "r²SCAN+rVV10": -1.95, "optB88-vdW": -1.77, "RPBE": -0.29, "range": "1.66 eV, 117% of their mean size (0.27 eV without RPBE)", "signs": "agree"}, "formation_energy_eV": {"reaction": "Al(solid) + 5 CH4(g) + H2O(g) + NH3(g) + 2 HCl(g) → Al(dmap)Cl2* + 7.5 H2(g)", "rev-vdW-DF2": -1.19, "r²SCAN+rVV10": -1.11, "optB88-vdW": -1.65, "RPBE": 1.81, "range": "3.46 eV, 240% of their mean size (0.54 eV without RPBE)", "signs": "differ, but only by RPBE's"}, "desorption": {"about": "Whole, by detailed balance with an ideal gas, assuming that every collision sticks with no barrier, on 15 sites a nm². It may react sooner. The adsorbate's atoms vibrate harmonically on a rigid slab, with imaginary modes and those under 50 cm⁻¹ raised to that, which understates the entropy of what is loosely bound.", "°C": [200, 300, 400], "rev-vdW-DF2_zero_point_change_on_adsorbing_eV": 0.01, "free_energy_of_adsorption_at_10_Pa_eV": {"rev-vdW-DF2": [-0.28, 0.0, 0.28], "r²SCAN+rVV10": [-0.54, -0.27, 0.01], "optB88-vdW": [-0.37, -0.09, 0.19]}, "log10_rate_constant_per_s": {"rev-vdW-DF2": [0.8, 3.7, 5.7], "r²SCAN+rVV10": [-2.0, 1.4, 3.8], "optB88-vdW": [-0.2, 2.9, 5.1], "range": [2.8, 2.3, 1.9]}, "unbound_at_this_structure_or_too_weakly_bound_for_a_rate_in": ["RPBE"]}, "in_rev-vdW-DF2": {"bonded": "Al to 1 Al and 1 Cu; O to 1 Al; Cl to 1 Al", "bonds_to_the_slab_Å": {"Al1–Cu(s)": [2.41], "Al1–Al(s)": [2.96], "O8–Al(s)": [1.84], "Cl21–Al(s)": [2.29]}, "own_bonds_Å": {"C2–C6": 1.52, "Al1–O8": 1.92, "C6–O8": 1.45, "C6–C9": 1.53, "Al1–N12": 2.09, "C9–N12": 1.49, "N12–C13": 1.49, "N12–C17": 1.49, "Al1–Cl21": 2.67, "Al1–Cl22": 2.17}, "bader_charge_e": -0.47, "bader_charges_e": {"Al1": 2.15, "C2": 0.01, "C6": 0.46, "O8": -1.44, "C9": 0.28, "N12": -1.11, "C13": 0.29, "C17": 0.27, "Cl21": -0.85, "Cl22": -0.82}, "work_function_eV": {"clean": 4.58, "with_it": 3.79}, "d_band_centre_of_the_bonded_atoms_when_clean_eV": -3.3, "largest_move_of_a_slab_atom_Å": 0.11, "wavenumbers_cm-1": "29 36 48 63 73 94 98 113 141 153 178 188 218 234 247 274 291 301 311 350 379 427 457 479 494 505 619 822 851 913 924 977 999 1037 1073 1085 1116 1170 1172 1221 1270 1302 1327 1358 1366 1389 1413 1427 1431 1434 1440 1445 1454 1459 2909 2926 2928 2934 2939 2995 3003 3007 3015 3029 3037 3071", "poses_and_their_eV_above_it_on_the_structures_mesh": [["Al to 1 Al and 1 Cu; O to 1 Al; Cl to 1 Al", 0.0], ["Al to 1 Al and 1 Cu; O to 1 Al; Cl to 1 Al", 0.02]], "structure_Å": "Al1 0.00 0.00 1.99; C2 -0.02 -3.84 3.17; H3 0.38 -4.38 4.04; H4 -0.07 -4.54 2.32; H5 -1.03 -3.48 3.40; C6 0.88 -2.66 2.83; H7 1.88 -3.02 2.51; O8 0.34 -1.88 1.74; C9 1.00 -1.69 4.01; H10 1.76 -2.05 4.73; H11 0.03 -1.62 4.52; N12 1.35 -0.31 3.55; C13 1.23 0.60 4.72; H14 1.57 1.60 4.43; H15 0.18 0.65 5.03; H16 1.86 0.23 5.54; C17 2.75 -0.28 3.05; H18 2.99 0.74 2.70; H19 2.87 -0.97 2.20; H20 3.45 -0.56 3.85; Cl21 0.56 2.60 2.24; Cl22 -1.85 0.07 3.13; Cu(s) -0.14 0.33 -0.39; Al(s) 0.24 -2.09 -0.09; Al(s) -0.08 2.85 0.05"}, "run_times": ["a search for a fragment's poses with the learned potential PET-MAD (118 atoms): 1,077 s on 16 vCPUs (Intel Xeon).", "relaxations with a learned potential, and not DFT (118 atoms): 29 s on one shared H100.", "rev-vdW-DF2 relaxation of a slab, 5 runs (96 to 118 atoms): 142 to 2,007 s each on 16 vCPUs (AMD EPYC, Intel Xeon).", "rev-vdW-DF2 single point on a slab, with a search for lower electronic states, 3 runs (96 to 118 atoms): 40 to 200 s each on 16 vCPUs (AMD EPYC, Intel Xeon).", "r²SCAN+rVV10 single point on a slab, with a search for lower electronic states, 2 runs (96 to 118 atoms): 136 to 186 s each on 16 vCPUs (AMD EPYC, Intel Xeon).", "optB88-vdW single point on a slab, with a search for lower electronic states, 2 runs (96 to 118 atoms): 31 to 83 s each on 16 vCPUs (AMD EPYC, Intel Xeon).", "RPBE single point on a slab, with a search for lower electronic states, 2 runs (96 to 118 atoms): 27 to 46 s each on 16 vCPUs (AMD EPYC).", "rev-vdW-DF2 force constants of an adsorbate by finite differences in the DFT code, 4 runs (118 atoms): 832 to 1,411 s each on 16 vCPUs (AMD EPYC, Intel Xeon)."]}